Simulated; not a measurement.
{"series": "ZrO2 with n Sr on cation sites and n anion vacancies, in a cell of 32 formula units, stress-free", "what_changes": "the number n", "about": "These values are gathered from the members' own records, and the series may have further members that aren't given here. A pair of members is compared in the methods that have both. The methods disagree on it if two put it in opposite orders, each by more than any stated margin, and it's otherwise too close to tell if one is within that margin. Signs are counted likewise. A percentage is null where the mean size is within the margin. Agreement between methods doesn't show that they're right.", "quantities": [{"quantity": "the monoclinic (P2₁/c) phase's energy over the polar phase's, in meV per formula unit", "methods_and_checks": ["DFT, from structures that the learned potential PET-MAD proposed. Each semilocal functional has its own relaxations, and any other method is a single point on those of r²SCAN+rVV10. The nearest checks against measurements follow, for r²SCAN+rVV10. The tetragonal phase's energy over the monoclinic's at 0 K, against the heats of that change in hot HfO2 and ZrO2: 28% too high on 2 values (mark 30%); the change is 98% off. This missed our marks. Whether the dopants with which one lab found a high remanent polarisation (Y, La, Sr, Ba, Nd, Sm and Er) favour polar over monoclinic HfO2, at 6.25%, more than those with a low one (Al, Ga, In, Mg, Co and Ni): 42 of 42 pairs go the right way. This met our marks. The order within either group wasn't tested. Which way HfO2's phases move with more Y, Sr, Ba, Mg or Ce, against experiment: 5 of 6 go the right way. This met our marks. The wrong one is Mg's."], "members": [{"member": "n = 0 (Zr32O64)", "r²SCAN+rVV10": -34.2, "r²SCAN": -50.4, "PBEsol": -52.7, "LDA": -39.5, "HSE06": -62.7, "RPA@r²SCAN": -39.3}, {"member": "n = 1 (Zr31SrO63)", "r²SCAN+rVV10": -22.3, "r²SCAN": -38.0, "PBEsol": -40.0, "LDA": -26.7, "HSE06": -50.2}, {"member": "n = 2 (Zr30Sr2O62)", "r²SCAN": -14.4, "PBEsol": -17.2, "LDA": -3.8, "HSE06": -29.1}, {"member": "n = 3 (Zr29Sr3O61)", "note": "The polar phase isn't kept in LDA.", "r²SCAN": -23.3, "PBEsol": -25.9, "HSE06": -37.3}]}, {"quantity": "the tetragonal (P4₂/nmc) phase's energy over the polar phase's, in meV per formula unit", "methods_and_checks": ["DFT, from structures that the learned potential PET-MAD proposed. Each semilocal functional has its own relaxations, and any other method is a single point on those of r²SCAN+rVV10. The nearest checks against measurements follow, for r²SCAN+rVV10. The tetragonal phase's energy over the monoclinic's at 0 K, against the heats of that change in hot HfO2 and ZrO2: 28% too high on 2 values (mark 30%); the change is 98% off. This missed our marks. Whether the dopants with which one lab found a high remanent polarisation (Y, La, Sr, Ba, Nd, Sm and Er) favour polar over monoclinic HfO2, at 6.25%, more than those with a low one (Al, Ga, In, Mg, Co and Ni): 42 of 42 pairs go the right way. This met our marks. The order within either group wasn't tested. Which way HfO2's phases move with more Y, Sr, Ba, Mg or Ce, against experiment: 5 of 6 go the right way. This met our marks. The wrong one is Mg's."], "members": [{"member": "n = 0 (Zr32O64)", "r²SCAN+rVV10": 26.8, "r²SCAN": 30.4, "PBEsol": 26.0, "LDA": 10.1, "HSE06": 31.7, "RPA@r²SCAN": 24.3}, {"member": "n = 1 (Zr31SrO63)", "r²SCAN+rVV10": 18.5, "r²SCAN": 22.3, "PBEsol": 17.6, "LDA": 1.7, "HSE06": 22.7}, {"member": "n = 2 (Zr30Sr2O62)", "r²SCAN": -7.7, "PBEsol": -14.3, "LDA": -34.1, "HSE06": -8.4}, {"member": "n = 3 (Zr29Sr3O61)", "note": "The polar phase isn't kept in LDA. In r²SCAN+rVV10 the tetragonal cell is nearer to the cubic phase than to the tetragonal one. Its own record lists a doubt. The cell that is listed as tetragonal is so only on average. It has distorted with the cell's own period, and only 39% of the Hf and Zr that could have eight bonds keep them. An undistorted tetragonal phase would lie higher.", "r²SCAN": -69.5, "PBEsol": -73.2, "HSE06": -69.3}]}, {"quantity": "the polar phase's gap, in eV", "methods_and_checks": ["DFT, from structures that the learned potential PET-MAD proposed. Each semilocal functional has its own relaxations, and any other method is a single point on those of r²SCAN+rVV10. The gap counts a defect's level. The nearest checks against measurements follow. The HSE06 gap, against a film of Hf0.5Zr0.5O2: 6% too high on 1 value (mark 10%). This met our marks."], "members": [{"member": "n = 0 (Zr32O64)", "r²SCAN+rVV10": 4.4, "r²SCAN": 4.4, "PBEsol": 3.87, "LDA": 3.9, "HSE06": 5.52, "G₀W₀@r²SCAN": 5.76}, {"member": "n = 1 (Zr31SrO63)", "r²SCAN+rVV10": 3.96, "r²SCAN": 4.0, "PBEsol": 3.52, "LDA": 3.49, "HSE06": 5.07}, {"member": "n = 2 (Zr30Sr2O62)", "r²SCAN+rVV10": 3.94, "r²SCAN": 3.99, "PBEsol": 3.49, "LDA": 3.46, "HSE06": 5.04}, {"member": "n = 3 (Zr29Sr3O61)", "note": "The polar phase isn't kept in LDA.", "r²SCAN+rVV10": 4.02, "r²SCAN": 4.04, "PBEsol": 3.54, "HSE06": 5.11}], "agreement": {"margin": 0.03, "all methods": {"on_each_member's_sign": {"agree": 4, "disagree": 0}, "on_each_pair's_order": {"agree": 4, "disagree": 0, "too_close_to_tell": 2}}, "r²SCAN against r²SCAN+rVV10": {"on_each_member's_sign": {"agree": 4, "disagree": 0}, "on_each_pair's_order": {"agree": 5, "disagree": 0, "too_close_to_tell": 1}, "mean_difference": 0.0275, "mean_absolute_difference_as_percent_of_the_mean_size": 0.7, "mean_absolute_difference_in_changes_between_members_as_percent_of_their_mean_size": 11.8}, "PBEsol against r²SCAN+rVV10": {"on_each_member's_sign": {"agree": 4, "disagree": 0}, "on_each_pair's_order": {"agree": 4, "disagree": 0, "too_close_to_tell": 2}, "mean_difference": -0.475, "mean_absolute_difference_as_percent_of_the_mean_size": 11.6, "mean_absolute_difference_in_changes_between_members_as_percent_of_their_mean_size": 20.8}, "HSE06 against r²SCAN+rVV10": {"on_each_member's_sign": {"agree": 4, "disagree": 0}, "on_each_pair's_order": {"agree": 5, "disagree": 0, "too_close_to_tell": 1}, "mean_difference": 1.1, "mean_absolute_difference_as_percent_of_the_mean_size": 27.1, "mean_absolute_difference_in_changes_between_members_as_percent_of_their_mean_size": 6.9}, "LDA against r²SCAN+rVV10": {"on_each_member's_sign": {"agree": 3, "disagree": 0}, "on_each_pair's_order": {"agree": 2, "disagree": 0, "too_close_to_tell": 1}, "mean_difference": -0.483, "mean_absolute_difference_as_percent_of_the_mean_size": 11.8, "mean_absolute_difference_in_changes_between_members_as_percent_of_their_mean_size": 6.5}}}, {"quantity": "the barrier to uniform reversal by the tetragonal structure, in meV per formula unit", "methods_and_checks": ["DFT, from structures that the learned potential PET-MAD proposed. Each semilocal functional has its own relaxations, and any other method is a single point on those of r²SCAN+rVV10. A barrier is its top over the starting state, so it leaves out the larger climb from any lower structure on the way. Barriers have no measured values. The nearest checks against measurements follow, for r²SCAN+rVV10. The steepest slope of a uniform reversal's energy against its polarisation, on the route where it's least, against the coercive fields along c of (111) HfO2 films with Ce, Y or Zr: 7.7 times as large on 5 values (mark 50%). This missed our marks. Films switch by nuclei and moving walls."], "members": [{"member": "n = 0 (Zr32O64)", "r²SCAN+rVV10": 42.2, "r²SCAN": 40.8, "PBEsol": 41.5, "LDA": 39.0, "HSE06": 41.1, "RPA@r²SCAN": 45.6}, {"member": "n = 1 (Zr31SrO63)", "r²SCAN+rVV10": 37.8, "r²SCAN": 36.4, "PBEsol": 35.9, "LDA": 33.3, "HSE06": 34.9}, {"member": "n = 2 (Zr30Sr2O62)", "note": "No value, as the reversed state relaxed to a structure nearer to the tetragonal phase."}, {"member": "n = 3 (Zr29Sr3O61)", "note": "No value, as the reversed state relaxed to a structure nearer to the cubic phase."}], "agreement": {"margin": 2.0, "all methods": {"on_each_member's_sign": {"agree": 2, "disagree": 0}, "on_each_pair's_order": {"agree": 1, "disagree": 0}}, "r²SCAN against r²SCAN+rVV10": {"on_each_member's_sign": {"agree": 2, "disagree": 0}, "on_each_pair's_order": {"agree": 1, "disagree": 0}, "mean_difference": -1.4, "mean_absolute_difference_as_percent_of_the_mean_size": 3.5, "mean_absolute_difference_in_changes_between_members_as_percent_of_their_mean_size": 0.0}, "PBEsol against r²SCAN+rVV10": {"on_each_member's_sign": {"agree": 2, "disagree": 0}, "on_each_pair's_order": {"agree": 1, "disagree": 0}, "mean_difference": -1.3, "mean_absolute_difference_as_percent_of_the_mean_size": 3.3, "mean_absolute_difference_in_changes_between_members_as_percent_of_their_mean_size": 27.3}, "LDA against r²SCAN+rVV10": {"on_each_member's_sign": {"agree": 2, "disagree": 0}, "on_each_pair's_order": {"agree": 1, "disagree": 0}, "mean_difference": -3.85, "mean_absolute_difference_as_percent_of_the_mean_size": 9.6, "mean_absolute_difference_in_changes_between_members_as_percent_of_their_mean_size": 29.5}, "HSE06 against r²SCAN+rVV10": {"on_each_member's_sign": {"agree": 2, "disagree": 0}, "on_each_pair's_order": {"agree": 1, "disagree": 0}, "mean_difference": -2.0, "mean_absolute_difference_as_percent_of_the_mean_size": 5.0, "mean_absolute_difference_in_changes_between_members_as_percent_of_their_mean_size": 40.9}}}, {"quantity": "the barrier to uniform reversal across the cation planes, in meV per formula unit", "methods_and_checks": ["DFT, from structures that the learned potential PET-MAD proposed. Each semilocal functional has its own relaxations, and any other method is a single point on those of r²SCAN+rVV10. A barrier is its top over the starting state, so it leaves out the larger climb from any lower structure on the way. Barriers have no measured values. The nearest checks against measurements follow, for r²SCAN+rVV10. The steepest slope of a uniform reversal's energy against its polarisation, on the route where it's least, against the coercive fields along c of (111) HfO2 films with Ce, Y or Zr: 7.7 times as large on 5 values (mark 50%). This missed our marks. Films switch by nuclei and moving walls."], "members": [{"member": "n = 0 (Zr32O64)", "r²SCAN+rVV10": 129.1, "r²SCAN": 142.4, "PBEsol": 134.8, "LDA": 130.7, "HSE06": 163.8, "RPA@r²SCAN": 144.0}, {"member": "n = 1 (Zr31SrO63)", "r²SCAN+rVV10": 128.0, "r²SCAN": 139.6, "PBEsol": 132.7, "LDA": 130.2, "HSE06": 159.2}, {"member": "n = 2 (Zr30Sr2O62)", "r²SCAN+rVV10": 117.9, "r²SCAN": 126.9, "PBEsol": 120.2, "LDA": 119.7, "HSE06": 142.9}, {"member": "n = 3 (Zr29Sr3O61)", "note": "No value, as the reversed state relaxed to a structure nearer to the tetragonal phase."}], "agreement": {"margin": 2.0, "all methods": {"on_each_member's_sign": {"agree": 3, "disagree": 0}, "on_each_pair's_order": {"agree": 2, "disagree": 0, "too_close_to_tell": 1}}, "r²SCAN against r²SCAN+rVV10": {"on_each_member's_sign": {"agree": 3, "disagree": 0}, "on_each_pair's_order": {"agree": 2, "disagree": 0, "too_close_to_tell": 1}, "mean_difference": 11.3, "mean_absolute_difference_as_percent_of_the_mean_size": 9.0, "mean_absolute_difference_in_changes_between_members_as_percent_of_their_mean_size": 38.4}, "PBEsol against r²SCAN+rVV10": {"on_each_member's_sign": {"agree": 3, "disagree": 0}, "on_each_pair's_order": {"agree": 2, "disagree": 0, "too_close_to_tell": 1}, "mean_difference": 4.23, "mean_absolute_difference_as_percent_of_the_mean_size": 3.4, "mean_absolute_difference_in_changes_between_members_as_percent_of_their_mean_size": 30.4}, "LDA against r²SCAN+rVV10": {"on_each_member's_sign": {"agree": 3, "disagree": 0}, "on_each_pair's_order": {"agree": 2, "disagree": 0, "too_close_to_tell": 1}, "mean_difference": 1.87, "mean_absolute_difference_as_percent_of_the_mean_size": 1.5, "mean_absolute_difference_in_changes_between_members_as_percent_of_their_mean_size": 5.4}, "HSE06 against r²SCAN+rVV10": {"on_each_member's_sign": {"agree": 3, "disagree": 0}, "on_each_pair's_order": {"agree": 2, "disagree": 0, "too_close_to_tell": 1}, "mean_difference": 30.3, "mean_absolute_difference_as_percent_of_the_mean_size": 24.2, "mean_absolute_difference_in_changes_between_members_as_percent_of_their_mean_size": 86.6}}}, {"quantity": "the barrier on the lowest free path found, in meV per formula unit", "methods_and_checks": ["DFT, from structures that the learned potential PET-MAD proposed. Each semilocal functional has its own relaxations, and any other method is a single point on those of r²SCAN+rVV10. A barrier is its top over the starting state, so it leaves out the larger climb from any lower structure on the way. On a free path the rows of atoms needn't reverse in step, so its barrier depends on the cell's size. The main method is r²SCAN+rVV10. The other methods have only the saddle that is highest in the main one. Barriers have no measured values. The nearest checks against measurements follow, for r²SCAN+rVV10. The steepest slope of a uniform reversal's energy against its polarisation, on the route where it's least, against the coercive fields along c of (111) HfO2 films with Ce, Y or Zr: 7.7 times as large on 5 values (mark 50%). This missed our marks. Films switch by nuclei and moving walls."], "members": [{"member": "n = 0 (Zr32O64)", "note": "Its rows are in step at its top.", "r²SCAN+rVV10": 42.2, "r²SCAN": 40.8, "PBEsol": 41.6, "LDA": 38.3, "HSE06": 40.9}, {"member": "n = 1 (Zr31SrO63)", "note": "Its own record lists a doubt. r²SCAN+rVV10 found no saddle near the free path's top, which was only relaxed across PET-MAD's path, and wasn't relaxed in other functionals.", "r²SCAN+rVV10": 28.5, "HSE06": 26.8}, {"member": "n = 2 (Zr30Sr2O62)", "note": "Not every route had a reversed state to search towards.", "r²SCAN+rVV10": 21.9, "r²SCAN": 27.2, "PBEsol": 24.4, "LDA": 22.9, "HSE06": 33.1}, {"member": "n = 3 (Zr29Sr3O61)", "note": "No value, for a reason that its own record gives."}], "agreement": {"margin": 2.0, "all methods": {"on_each_member's_sign": {"agree": 3, "disagree": 0}, "on_each_pair's_order": {"agree": 2, "disagree": 1}}, "HSE06 against r²SCAN+rVV10": {"on_each_member's_sign": {"agree": 3, "disagree": 0}, "on_each_pair's_order": {"agree": 2, "disagree": 1}, "mean_difference": 2.73, "mean_absolute_difference_as_percent_of_the_mean_size": 15.3, "mean_absolute_difference_in_changes_between_members_as_percent_of_their_mean_size": 63.5}, "r²SCAN against r²SCAN+rVV10": {"on_each_member's_sign": {"agree": 2, "disagree": 0}, "on_each_pair's_order": {"agree": 1, "disagree": 0}, "mean_difference": 1.95, "mean_absolute_difference_as_percent_of_the_mean_size": 10.5, "mean_absolute_difference_in_changes_between_members_as_percent_of_their_mean_size": 33.0}, "PBEsol against r²SCAN+rVV10": {"on_each_member's_sign": {"agree": 2, "disagree": 0}, "on_each_pair's_order": {"agree": 1, "disagree": 0}, "mean_difference": 0.95, "mean_absolute_difference_as_percent_of_the_mean_size": 4.8, "mean_absolute_difference_in_changes_between_members_as_percent_of_their_mean_size": 15.3}, "LDA against r²SCAN+rVV10": {"on_each_member's_sign": {"agree": 2, "disagree": 0}, "on_each_pair's_order": {"agree": 1, "disagree": 0}, "mean_difference": -1.45, "mean_absolute_difference_as_percent_of_the_mean_size": 7.6, "mean_absolute_difference_in_changes_between_members_as_percent_of_their_mean_size": 24.1}}}, {"quantity": "the polarisation that reverses by the tetragonal structure, in μC/cm²", "methods_and_checks": ["DFT, from structures that the learned potential PET-MAD proposed. Each semilocal functional has its own relaxations, and any other method is a single point on those of r²SCAN+rVV10. The nearest checks against measurements follow, for r²SCAN+rVV10. The polarisation by the tetragonal route, against spontaneous ones inferred from Y-doped HfO2 films: 12% off on 3 values (mark 20%). This met our marks. That polarisation, against √3 times the remanent one of (111) HfO2 films with Ce, Y or Zr: 2.1 times as large on 5 values (mark 20%); the changes are 46% off; 2 of 2 go the right way. This missed our marks. A remanent value counts only the part of a film that is polar and switches."], "members": [{"member": "n = 0 (Zr32O64)", "r²SCAN+rVV10": 53.7, "r²SCAN": 51.7, "PBEsol": 54.5, "LDA": 56.4}, {"member": "n = 1 (Zr31SrO63)", "r²SCAN+rVV10": 48.0, "r²SCAN": 46.2, "PBEsol": 48.8, "LDA": 50.3}, {"member": "n = 2 (Zr30Sr2O62)", "note": "No value, as the reversed state relaxed to a structure nearer to the tetragonal phase."}, {"member": "n = 3 (Zr29Sr3O61)", "note": "No value, as the reversed state relaxed to a structure nearer to the cubic phase."}], "agreement": {"margin": 0.3, "all methods": {"on_each_member's_sign": {"agree": 2, "disagree": 0}, "on_each_pair's_order": {"agree": 1, "disagree": 0}}, "r²SCAN against r²SCAN+rVV10": {"on_each_member's_sign": {"agree": 2, "disagree": 0}, "on_each_pair's_order": {"agree": 1, "disagree": 0}, "mean_difference": -1.9, "mean_absolute_difference_as_percent_of_the_mean_size": 3.7, "mean_absolute_difference_in_changes_between_members_as_percent_of_their_mean_size": 3.5}, "PBEsol against r²SCAN+rVV10": {"on_each_member's_sign": {"agree": 2, "disagree": 0}, "on_each_pair's_order": {"agree": 1, "disagree": 0}, "mean_difference": 0.8, "mean_absolute_difference_in_changes_between_members_as_percent_of_their_mean_size": 0.0}, "LDA against r²SCAN+rVV10": {"on_each_member's_sign": {"agree": 2, "disagree": 0}, "on_each_pair's_order": {"agree": 1, "disagree": 0}, "mean_difference": 2.5, "mean_absolute_difference_as_percent_of_the_mean_size": 4.9, "mean_absolute_difference_in_changes_between_members_as_percent_of_their_mean_size": 7.0}}}, {"quantity": "the polarisation that reverses across the cation planes, in μC/cm²", "methods_and_checks": ["DFT, from structures that the learned potential PET-MAD proposed. Each semilocal functional has its own relaxations, and any other method is a single point on those of r²SCAN+rVV10. The nearest checks against measurements follow, for r²SCAN+rVV10. The polarisation by the tetragonal route, against spontaneous ones inferred from Y-doped HfO2 films: 12% off on 3 values (mark 20%). This met our marks. That polarisation, against √3 times the remanent one of (111) HfO2 films with Ce, Y or Zr: 2.1 times as large on 5 values (mark 20%); the changes are 46% off; 2 of 2 go the right way. This missed our marks. A remanent value counts only the part of a film that is polar and switches."], "members": [{"member": "n = 0 (Zr32O64)", "r²SCAN+rVV10": 66.5, "r²SCAN": 67.8, "PBEsol": 66.2, "LDA": 66.1}, {"member": "n = 1 (Zr31SrO63)", "r²SCAN+rVV10": 64.5, "r²SCAN": 65.9, "PBEsol": 64.6, "LDA": 64.6}, {"member": "n = 2 (Zr30Sr2O62)", "r²SCAN+rVV10": 62.3, "r²SCAN": 63.5, "PBEsol": 62.5, "LDA": 62.7}, {"member": "n = 3 (Zr29Sr3O61)", "note": "No value, as the reversed state relaxed to a structure nearer to the tetragonal phase."}], "agreement": {"margin": 0.3, "all methods": {"on_each_member's_sign": {"agree": 3, "disagree": 0}, "on_each_pair's_order": {"agree": 3, "disagree": 0}}, "r²SCAN against r²SCAN+rVV10": {"on_each_member's_sign": {"agree": 3, "disagree": 0}, "on_each_pair's_order": {"agree": 3, "disagree": 0}, "mean_difference": 1.3, "mean_absolute_difference_as_percent_of_the_mean_size": 2.0, "mean_absolute_difference_in_changes_between_members_as_percent_of_their_mean_size": 4.8}, "PBEsol against r²SCAN+rVV10": {"on_each_member's_sign": {"agree": 3, "disagree": 0}, "on_each_pair's_order": {"agree": 3, "disagree": 0}, "mean_difference": 0.0, "mean_absolute_difference_as_percent_of_the_mean_size": 0.3, "mean_absolute_difference_in_changes_between_members_as_percent_of_their_mean_size": 11.9}, "LDA against r²SCAN+rVV10": {"on_each_member's_sign": {"agree": 3, "disagree": 0}, "on_each_pair's_order": {"agree": 3, "disagree": 0}, "mean_difference": 0.0333, "mean_absolute_difference_as_percent_of_the_mean_size": 0.5, "mean_absolute_difference_in_changes_between_members_as_percent_of_their_mean_size": 19.0}}}]}